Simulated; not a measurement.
{"material": "amorphous SiO₂/largely crystalline HfO₂ with an oxide layer of 50% Ga and 50% Ta", "family": "dipole layers between amorphous silica and largely crystalline hafnia", "design": {"dopant": "Ta", "codopant": "Ga", "share": 50}, "added_cations_1e14_per_cm2": {"Ga": 3.63, "Ta": 3.63}, "method": "Learned potentials made this structure. NEP89 quenched the two films, and PET-MAD relaxed them, and then, with every mass set to 25 u, melted the middle of the stack at 5000 K, held it at 3200 K for 4.5 ps, cooled it to 1400 K in 9 ps and then to 100 K, and relaxed it. r²SCAN at 500 eV (PAW, Γ point, dipole correction) then relaxed it for up to 12 steps, towards 0.12 eV/Å. Atoms tagged 0 stayed where the potentials put them, and those tagged 2 moved as one body. The undoped stacks' and crystalline oxides' values were calculated beforehand in the DFT code, with the same PAW files. A threshold shift is the vacuum step of a blank, which is the same stack with a layer of HfO₂, less this stack's.", "check_against_measurements": "This method missed its check: for six elements, differences between mean shifts were 0.32 V off, where 0.25 was allowed and predicting no change gives 0.44. That supports a large change's direction, and not its size. The other quantities are unchecked. No measured shift was compared for Ga.", "limits": "There is no silicon channel, gate metal or fixed charge, and the layer was put at the interface by hand. The potentials have no explicit long-range electrostatics. PET-MAD's energies favour large dipoles more than r²SCAN's do, so it probably exaggerates differences between layers. The slab's free faces can set its gap. The melt's height is fixed by an assumed volume for each oxide, which the added thickness mostly repeats.", "note": "This is one small glass. Its step scatters from glass to glass by 0.6 to 1.2 V, depending on the layer, so only the mean of many is a prediction. A state's shares are as the DFT code divides it among the atoms, and another division would give other shares.", "zero_of_the_shifts": "The blank only adds HfO₂ to HfO₂, which should shift nothing, yet its vacuum step lies 0.26 ± 0.05 V from that of the stack with no layer, for an unknown cause. So the zero of these shifts is unsure by about that much, and those from the blank were mostly more negative than the measured ones.", "threshold_shift_of_all_cells_V": {"mean": 0.022, "standard_error": 0.058, "cells": 127, "mean_from_the_stack_with_no_layer": 0.29}, "r2SCAN": {"vacuum_step_hafnia_less_silica_eV": -1.411, "slab_gap_eV": 4.094, "highest_filled_state_shares": {"O": 0.95, "Si": 0.0, "Hf": 0.05, "Ta": 0.0, "Ga": 0.0}, "lowest_empty_state_shares": {"O": 0.45, "Si": 0.0, "Hf": 0.24, "Ta": 0.23, "Ga": 0.07}, "threshold_shift_V": 0.46, "largest_force_left_eV_per_angstrom": 1.303, "dopants": {"Ga": {"effective_coordination_number": 4.25, "oxygen_bond_angstrom": 1.876, "share_of_its_oxygens_on_Si": 0.41, "share_of_its_oxygens_on_Hf": 0.47}, "Ta": {"effective_coordination_number": 4.67, "oxygen_bond_angstrom": 1.924, "share_of_its_oxygens_on_Si": 0.24, "share_of_its_oxygens_on_Hf": 0.53}}, "Si_O_Si_bridges": 41, "oxygens_on_one_Si": 13, "O_O_bonds": 0}, "structure_from_the_learned_potentials": {"cell_angstrom": [10.5, 10.5, 29.0], "elements": "O O O O Si O O Si O O O Si O O Si O O Si O O O O O O O O O O Si O Si O Si O O Si O Si O O O O Si O Si O O Si O O Si Si Si O O Si O O O O O Si Si O Si Si O Si Si Si O O O O O O O O O O Hf Hf Hf Hf Hf O Hf O O Hf Hf O O O O O O O O Hf O O O Hf Hf O Hf O O Hf Hf O Hf O O Hf O O O O O O Hf O O Hf Hf Hf O O Hf Hf Hf O Hf O O O O O O O O O O Ta Ga Ga Ta O O O Ga O Ta O O Ga O O O Ta O O O O O O", "tags": "010000101011000010001100101101100111011101101010101010001111111000110110212121212221211122121222221122121221111222212111122112112111222211111221111111111111111111111111", "positions_angstrom": [[1.927, 1.31, 7.608], [8.726, 8.016, 12.489], [3.949, 4.829, 5.836], [0.362, 1.265, 5.487], [1.901, 1.433, 5.975], [4.692, 8.739, 5.352], [6.709, 6.398, 12.258], [2.369, 4.428, 5.966], [2.133, 1.708, 14.342], [0.579, 6.617, 7.41], [2.228, 6.823, 9.986], [6.866, 4.82, 11.885], [9.398, 4.539, 7.187], [5.057, 4.369, 8.037], [8.849, 8.543, 6.032], [2.846, 0.21, 5.46], [0.44, 9.334, 12.043], [0.757, 1.27, 8.724], [10.086, 7.746, 5.311], [2.122, 8.178, 5.831], [0.164, 8.071, 14.284], [0.432, 6.701, 11.905], [7.41, 8.107, 5.399], [7.438, 3.297, 8.413], [5.17, 2.673, 9.94], [5.612, 6.641, 6.646], [4.625, 7.91, 9.486], [2.874, 9.153, 10.951], [5.364, 5.053, 6.606], [8.298, 4.262, 12.493], [3.011, 0.942, 13.223], [6.166, 9.104, 7.47], [8.04, 3.655, 6.936], [1.83, 3.499, 12.258], [0.13, 5.306, 9.536], [8.813, 8.373, 9.218], [9.86, 1.13, 7.919], [3.44, 9.239, 15.209], [1.942, 0.911, 11.821], [0.87, 2.441, 9.864], [2.357, 2.89, 5.413], [8.212, 9.827, 9.706], [7.438, 7.669, 11.585], [6.804, 4.389, 6.125], [1.023, 2.394, 11.482], [1.598, 4.3, 7.422], [3.965, 6.988, 11.987], [5.981, 8.136, 6.163], [6.977, 1.116, 11.412], [1.528, 5.65, 5.212], [6.842, 10.272, 10.564], [9.491, 1.085, 6.332], [6.061, 3.749, 9.184], [8.904, 10.156, 5.88], [3.611, 9.394, 7.658], [0.962, 7.053, 5.893], [4.33, 1.587, 12.748], [10.321, 7.978, 9.724], [7.873, 7.318, 10.04], [0.954, 10.428, 9.621], [6.716, 4.775, 10.274], [10.314, 7.988, 12.736], [3.467, 7.674, 10.592], [8.875, 8.168, 7.606], [4.966, 9.235, 8.549], [0.256, 5.11, 7.925], [6.512, 8.99, 11.553], [0.635, 6.674, 10.284], [3.306, 9.262, 6.059], [1.498, 9.952, 11.043], [5.537, 10.36, 9.553], [8.444, 2.309, 6.112], [2.482, 6.642, 23.726], [2.628, 0.24, 20.177], [2.478, 1.393, 23.729], [3.735, 5.629, 17.908], [5.98, 9.082, 23.785], [9.413, 2.735, 19.961], [4.227, 1.432, 21.775], [3.159, 4.936, 14.201], [9.481, 5.271, 22.255], [4.231, 2.686, 23.359], [0.732, 7.934, 23.357], [0.77, 1.67, 19.685], [7.729, 7.935, 23.356], [9.324, 7.962, 19.65], [6.88, 6.245, 16.374], [9.638, 0.201, 20.007], [7.73, 1.435, 21.774], [0.731, 2.684, 23.358], [2.746, 9.616, 18.396], [2.481, 9.083, 23.788], [2.053, 3.315, 16.166], [0.732, 4.156, 21.969], [0.726, 1.434, 21.773], [2.481, 3.834, 23.786], [9.479, 6.639, 23.727], [7.728, 6.685, 21.772], [2.504, 2.83, 19.657], [0.581, 6.762, 19.608], [5.979, 6.642, 23.727], [9.481, 3.83, 23.78], [2.369, 5.547, 20.155], [2.483, 0.021, 22.26], [5.86, 9.563, 17.616], [5.98, 1.393, 23.729], [5.98, 5.271, 22.256], [0.49, 2.827, 17.94], [0.015, 4.051, 14.344], [7.717, 6.666, 19.558], [4.292, 1.682, 19.671], [7.73, 9.408, 21.969], [5.98, 0.022, 22.259], [9.481, 9.079, 23.78], [5.981, 3.833, 23.784], [7.78, 1.368, 19.645], [4.228, 6.683, 21.77], [8.264, 9.679, 15.507], [4.234, 2.924, 17.807], [2.4, 9.931, 16.261], [9.393, 5.429, 20.116], [4.23, 4.156, 21.97], [4.23, 7.933, 23.357], [7.714, 10.305, 18.225], [3.099, 7.688, 14.805], [7.731, 2.686, 23.357], [4.02, 6.655, 19.548], [9.461, 4.07, 18.478], [4.23, 9.406, 21.97], [5.602, 6.517, 14.822], [1.118, 1.427, 16.293], [2.415, 4.13, 17.988], [9.482, 0.021, 22.257], [0.734, 9.407, 21.97], [2.481, 5.271, 22.257], [7.73, 4.158, 21.968], [4.35, 0.369, 18.162], [5.887, 5.905, 20.065], [6.187, 2.693, 19.293], [10.345, 8.368, 17.328], [6.008, 0.347, 20.185], [9.481, 1.389, 23.73], [0.73, 6.682, 21.772], [6.308, 1.126, 16.5], [8.103, 2.549, 17.656], [8.37, 0.942, 16.038], [1.858, 3.653, 14.183], [9.466, 9.512, 18.461], [4.071, 6.44, 13.822], [4.511, 8.446, 18.704], [2.105, 7.991, 19.347], [3.268, 9.954, 13.766], [5.562, 2.289, 11.671], [0.622, 5.351, 18.161], [9.219, 3.004, 13.579], [6.853, 7.688, 17.882], [9.844, 0.559, 17.193], [9.529, 8.191, 15.684], [6.29, 4.285, 16.228], [10.039, 1.527, 15.025], [4.908, 9.214, 15.91], [6.058, 2.838, 17.293], [7.817, 2.265, 14.628], [8.482, 6.702, 15.542], [5.74, 3.915, 12.558], [10.087, 2.06, 12.173], [1.452, 0.596, 18.146], [7.925, 5.341, 18.037]]}, "structure_after_r2SCAN": {"cell_angstrom": [10.5, 10.5, 29.0], "elements": "O O O O Si O O Si O O O Si O O Si O O Si O O O O O O O O O O Si O Si O Si O O Si O Si O O O O Si O Si O O Si O O Si Si Si O O Si O O O O O Si Si O Si Si O Si Si Si O O O O O O O O O O Hf Hf Hf Hf Hf O Hf O O Hf Hf O O O O O O O O Hf O O O Hf Hf O Hf O O Hf Hf O Hf O O Hf O O O O O O Hf O O Hf Hf Hf O O Hf Hf Hf O Hf O O O O O O O O O O Ta Ga Ga Ta O O O Ga O Ta O O Ga O O O Ta O O O O O O", "tags": "010000101011000010001100101101100111011101101010101010001111111000110110212121212221211122121222221122121221111222212111122112112111222211111221111111111111111111111111", "positions_angstrom": [[1.927, 1.31, 7.608], [8.804, 8.153, 12.377], [3.949, 4.829, 5.836], [0.362, 1.265, 5.487], [1.901, 1.433, 5.975], [4.692, 8.739, 5.352], [6.872, 6.419, 12.221], [2.369, 4.428, 5.966], [1.902, 1.595, 14.29], [0.579, 6.617, 7.41], [2.165, 6.868, 9.78], [6.83, 4.88, 11.799], [9.398, 4.539, 7.187], [5.057, 4.369, 8.037], [8.849, 8.543, 6.032], [2.846, 0.21, 5.46], [0.616, 9.301, 12.1], [0.757, 1.27, 8.724], [10.086, 7.746, 5.311], [2.122, 8.178, 5.831], [0.161, 7.838, 14.24], [0.451, 6.682, 11.817], [7.41, 8.107, 5.399], [7.438, 3.297, 8.413], [5.197, 2.732, 10.013], [5.612, 6.641, 6.646], [4.675, 7.861, 9.381], [2.937, 9.097, 10.84], [5.364, 5.053, 6.606], [8.056, 4.028, 12.378], [2.97, 0.935, 13.259], [6.166, 9.104, 7.47], [8.04, 3.655, 6.936], [1.587, 3.501, 12.197], [0.07, 5.326, 9.521], [8.792, 8.44, 9.2], [9.86, 1.13, 7.919], [3.423, 8.808, 14.84], [2.018, 0.923, 11.764], [0.872, 2.467, 9.81], [2.357, 2.89, 5.413], [8.164, 9.885, 9.71], [7.493, 7.738, 11.547], [6.804, 4.389, 6.125], [0.939, 2.303, 11.419], [1.598, 4.3, 7.422], [3.97, 6.729, 11.626], [5.981, 8.136, 6.163], [6.869, 1.149, 11.47], [1.528, 5.65, 5.212], [6.791, 10.307, 10.579], [9.491, 1.085, 6.332], [6.066, 3.778, 9.174], [8.904, 10.156, 5.88], [3.611, 9.394, 7.658], [0.962, 7.053, 5.893], [4.245, 1.813, 12.967], [10.294, 8.048, 9.719], [7.853, 7.372, 9.995], [0.965, 10.435, 9.636], [6.7, 4.855, 10.208], [10.38, 7.96, 12.679], [3.463, 7.596, 10.414], [8.875, 8.168, 7.606], [4.966, 9.235, 8.549], [0.256, 5.11, 7.925], [6.506, 9.015, 11.561], [0.607, 6.714, 10.195], [3.306, 9.262, 6.059], [1.591, 9.94, 11.024], [5.487, 10.379, 9.568], [8.444, 2.309, 6.112], [2.025, 6.456, 23.349], [2.062, 0.034, 19.776], [2.021, 1.207, 23.352], [3.39, 5.478, 17.572], [5.523, 8.896, 23.408], [8.994, 2.528, 19.643], [3.77, 1.246, 21.398], [3.009, 4.736, 14.033], [9.024, 5.085, 21.878], [3.773, 2.5, 22.982], [0.274, 7.748, 22.979], [0.396, 1.385, 19.263], [7.272, 7.749, 22.979], [8.833, 7.788, 19.306], [6.632, 6.076, 16.127], [9.218, -0.002, 19.7], [7.272, 1.249, 21.397], [0.274, 2.498, 22.98], [2.28, 9.292, 17.926], [2.024, 8.897, 23.411], [1.608, 3.433, 15.937], [0.275, 3.97, 21.591], [0.269, 1.248, 21.396], [2.024, 3.648, 23.409], [9.022, 6.453, 23.35], [7.27, 6.498, 21.395], [2.066, 2.614, 19.363], [0.122, 6.673, 19.208], [5.522, 6.455, 23.349], [9.024, 3.644, 23.403], [1.945, 5.288, 19.742], [2.026, -0.165, 21.883], [5.468, 9.391, 17.366], [5.523, 1.206, 23.352], [5.523, 5.085, 21.878], [0.097, 2.709, 17.663], [-0.358, 3.693, 14.197], [7.246, 6.449, 19.254], [3.8, 1.44, 19.253], [7.273, 9.222, 21.592], [5.523, -0.165, 21.882], [9.024, 8.893, 23.403], [5.524, 3.647, 23.406], [7.348, 1.214, 19.286], [3.771, 6.496, 21.392], [8.149, 9.394, 15.335], [3.809, 2.742, 17.482], [2.296, 9.04, 15.97], [8.982, 5.272, 19.778], [3.773, 3.97, 21.592], [3.773, 7.747, 22.98], [7.371, 10.12, 17.856], [3.234, 7.399, 14.094], [7.274, 2.5, 22.98], [3.588, 6.5, 19.224], [9.045, 3.897, 18.209], [3.773, 9.22, 21.593], [5.629, 6.299, 14.439], [0.656, 1.571, 16.005], [2.037, 4.07, 17.809], [9.025, -0.165, 21.88], [0.277, 9.221, 21.593], [2.024, 5.084, 21.879], [7.273, 3.971, 21.59], [3.888, 0.117, 17.782], [5.441, 5.695, 19.74], [5.723, 2.472, 18.979], [10.275, 8.254, 17.276], [5.598, 0.085, 19.769], [9.024, 1.203, 23.352], [0.272, 6.496, 21.395], [5.93, 0.914, 16.241], [7.68, 2.36, 17.388], [8.011, 0.664, 15.84], [1.576, 3.65, 14.065], [9.078, 9.338, 18.203], [4.202, 5.943, 13.369], [4.072, 8.241, 18.333], [1.763, 7.768, 19.168], [3.272, 9.921, 13.652], [5.453, 2.357, 11.763], [0.168, 5.231, 17.816], [8.932, 2.616, 13.356], [6.475, 7.496, 17.623], [9.518, 0.474, 17.052], [9.463, 7.969, 15.571], [5.928, 4.124, 15.935], [9.667, 1.195, 14.754], [4.886, 8.893, 15.559], [5.656, 2.668, 16.966], [7.471, 1.99, 14.422], [8.377, 6.514, 15.54], [5.522, 4.22, 12.492], [9.998, 1.822, 11.971], [1.354, 0.56, 17.554], [7.472, 5.089, 17.779]]}, "run_times": ["melt and quench of 2 cells with the learned potential PET-MAD, 64 runs (168 atoms): 1,980 to 5,431 s each on 4 vCPUs (AMD EPYC, Intel Xeon).", "r²SCAN relaxation, 128 runs (168 atoms): 87 to 1,129 s each on 16 vCPUs (AMD EPYC, Intel Xeon).", "HSE06 single point, 4 runs (168 atoms): 411 to 964 s each on 16 vCPUs (AMD EPYC, Intel Xeon)."]}